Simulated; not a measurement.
{"formula": "FrLaS2", "space_group": "R-3m", "property": "refractive index and optical absorption", "method": {"name": "r²SCAN+rVV10 by independent particles, moved to HSE06's gap, without excitons, local fields, phonons or spin–orbit coupling", "program": "dft", "known_error": "In our tests on 54 crystals with direct gaps over 1.2 eV, it missed the refractive index measured below the gap by 3% on average, while Abbe numbers were about a quarter too high, and absorption near the edge was often only half the measured."}, "notes": ["r²SCAN+rVV10 misplaces the f levels of La, so the transitions from or to them are unreliable.", "The onsets share the error of HSE06's gap. In our tests on 150 semiconductors to which it gave 1 to 4 eV, HSE06 missed the measured gap by 0.3 eV on average, and was up to about 1 eV too narrow in ionic ones.", "Coordinates of k are in the reciprocal axes of the conventional cell.", "The remaining notes are on the crystal's structure and ground state.", "Nearly all the compounds of Fr from which the hull is built are copies of like elements' compounds, so a missing competing phase is likelier than usual.", "The gap in r²SCAN+rVV10 is typically 20 to 30% too narrow, by our tests."], "caution": "Some of these results are doubtful; see the notes after them.", "structure": {"cell": {"a": 4.32, "c": 24.57}, "sites": [["Fr", "3a", 0, 0, 0], ["La", "3b", 0, 0, 0.5], ["S", "6c", 0, 0, 0.2282]], "relaxed_in": "r²SCAN+rVV10", "starting_structure": "a guess, made by putting other elements into another crystal's structure, with its cell estimated from like compounds, by learned potentials and a fit to DFT's volumes"}, "values": {"refractive_index_at_long_wavelengths": 2.16, "electronic_permittivity": 4.67, "refractive_index_at_589_nm": 2.26, "refractive_index_at_589_nm_by_polarisation": {"across c": 2.29, "along c": 2.21}, "birefringence_at_long_wavelengths": 0.064, "birefringence_at_589_nm": 0.076, "abbe_number": 15, "onset_of_direct_absorption_at_1_per_μm_eV": 3.46, "onset_above_band_gap_eV": 0.18, "onset_of_direct_absorption_at_10_per_μm_eV": 3.73, "direct_absorption_at_589_nm_per_μm": 0, "efficiency_of_an_ideal_solar_cell_0.5_μm_thick_by_direct_absorption_percent": 1.3}, "ground_state": {"method": "r²SCAN+rVV10", "program": "dft", "energy_above_hull_meV_per_atom": 0, "magnetic_order": "none"}, "notes_on_the_results": {"notes": ["Every transition is moved up by 0.58 eV, which makes the least direct gap 3.45 eV, as in HSE06. The band gap in HSE06 is 3.28 eV, and without phonons nothing is absorbed between the two.", "The transition across r²SCAN+rVV10's least direct gap, at the zone-boundary point k = (0, 0.5, 1), is allowed: its Kane energy 2|p|²/m is 1.01 eV, as a mean over polarisations (0.45 across c and 2.1 along c).", "The polarisations' onsets lie close together: their spread, from where one reaches 1 per μm to where all do, is 0.03 eV.", "Up to 10 eV, the mean ε₂, smoothed by 0.1 eV, has peaks of 4.2 at 4.4 eV, 6.0 at 5.1 eV and 8.1 at 7.7 eV.", "Spin–orbit coupling, which is left out, narrows the least direct gap by 0.10 eV, and may move the onsets by as much."]}, "run_times": {"this_property": ["HSE06 single point with band energies (4 atoms, 81 k-points, bands at 4 k-points): 16 s on 16 vCPUs (Intel Xeon).", "r²SCAN+rVV10 single point with independent-particle optics, 2 runs (4 atoms, 196 k-points): 15 s (1 k-point for the optics, 23 empty bands) and 4.2 min (36 empty bands, k·p interpolation between the k-points) on 4 vCPUs (Intel Xeon).", "Together these used 22 vCPU-minutes."]}}